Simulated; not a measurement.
{"formula": "Sr3Ir2Ga3", "space_group": "Cmcm", "property": "relaxed structure and formation energy", "method": {"name": "r²SCAN", "program": "our DFT code", "known_error": "On alloys and other crystals with few anions or none in our tests, it missed measured formation enthalpies by 0.05 eV per atom and volumes by 1.5% on average. Its competing phases and elements may have used any of our builds. Put on one zero, their energies agreed within 0.13 meV per atom in nine of ten, but about one magnetic run in fifty ended in another state."}, "notes": ["A learned potential took the relaxation's first steps, and DFT finished it. No distortion of lower symmetry was looked for, except any that an order of spins or orbitals brings, so the crystal may be unstable against one.", "The values with spin–orbit coupling rest on a further run, with no atom moved. All the others leave it out. In our tests on six compounds, our DFT code and VASP differed by 0.01 eV per atom on average in the coupling's effect on the formation energy.", "The hull is built from a list of measured and predicted phases of these elements, in the same method. Most of those were relaxed by a learned potential and then loosely by DFT, which in a few left the potential's cell as it was.", "In our tests the cohesive energies of 22 transition metals missed by 0.4 eV per atom on average, and a compound carries its elements' errors in proportion.", "The states at the Fermi level are averaged over about 0.1 eV.", "A label such as Sr1 counts that element's sites, in the structure's order.", "The formation energy is relative to fcc Sr (ferromagnetic in r²SCAN, unlike the real metal; the moments lower that metal by about 8 meV per Sr atom), fcc Ir and α-Ga."], "values": {"formation_energy_eV_per_atom": -0.565, "energy_above_hull_meV_per_atom": 21, "cohesive_energy_eV_per_atom": 4.08, "band_gap_eV": 0.0, "states_at_fermi_level_per_eV_per_atom": 0.62, "unenhanced_sommerfeld_coefficient_mJ_per_K2_per_mol_of_atoms": 1.45, "density_g_per_cm3": 7.3, "volume_Å3_per_atom": 24.36, "magnetic_order": "none", "formation_energy_with_spin_orbit_eV_per_atom": -0.553, "band_gap_with_spin_orbit_eV": 0.0, "states_at_fermi_level_with_spin_orbit_per_eV_per_atom": 0.63, "dimensions_of_bonding": 3, "is_polar": false, "nearest_neighbours_Å": {"Ir–Ga": 2.51, "Sr–Ga": 3.13, "Sr–Ir": 3.25}, "neighbours": {"Sr1": "5 Ga (2 at 3.13, 2 at 3.31 and 1 at 3.56 Å), 4 Ir at 3.25 Å and 4 Sr at 3.90 Å", "Sr2": "3 Ir (2 at 3.27 and 1 at 3.36 Å), 7 Ga at 3.28 to 3.61 Å and 3 Sr (1 at 3.58 and 2 at 3.90 Å) [1 more Ir at 3.77 Å]", "Ir": "4 Ga (2 at 2.51, 1 at 2.52 and 1 at 2.59 Å) and 5 Sr (2 at 3.25, 2 at 3.27 and 1 at 3.36 Å)", "Ga1": "2 Ir at 2.52 Å (122° apart) and 7 Sr (2 at 3.13, 4 at 3.35 and 1 at 3.56 Å)", "Ga2": "3 Ir (2 at 2.51 and 1 at 2.59 Å), 2 Ga at 3.13 Å and 6 Sr (1 at 3.28, 3 at 3.31 and 2 at 3.61 Å)"}, "lowest_mixture_of_other_formulas": [{"formula": "SrIrGa", "space_group": "P4/nmm", "share_of_atoms": 0.562, "formation_energy_eV_per_atom": -0.608, "structure_is_from": "OQMD"}, {"formula": "Sr2IrGa", "space_group": "R3m", "share_of_atoms": 0.25, "formation_energy_eV_per_atom": -0.507, "structure_is_from": "OQMD"}, {"formula": "SrGa2", "space_group": "P6/mmm", "share_of_atoms": 0.188, "formation_energy_eV_per_atom": -0.602, "structure_is_from": "the Materials Project"}], "energy_above_that_mixture_meV_per_atom": 16}, "structure": {"cell": {"a": 4.325, "b": 11.637, "c": 15.489}, "sites": [["Sr", "4c", 0, 0.1355, 0.25], ["Sr", "8f", 0, 0.4347, 0.1046], ["Ir", "8f", 0, 0.2763, 0.6079], ["Ga", "4c", 0, 0.8294, 0.25], ["Ga", "8f", 0, 0.167, 0.0377]], "relaxed_in": "r²SCAN", "before_relaxation": {"source": "a calculated one from the Open Quantum Materials Database", "space_group": "Cmcm", "cell": {"a": 4.342, "b": 11.616, "c": 15.623}, "sites": [["Sr", "4c", 0, 0.1346, 0.25], ["Sr", "8f", 0, 0.4334, 0.1049], ["Ir", "8f", 0, 0.277, 0.6079], ["Ga", "4c", 0, 0.8295, 0.25], ["Ga", "8f", 0, 0.1634, 0.0371]]}}, "notes_on_the_results": {"notes": ["The crystal lies 21 meV per atom above another structure of this formula, one from Alexandria in space group Pnma. That structure has a formation energy of −0.586 eV per atom and 24.1 Å³ per atom, and is listed with 32 atoms in its primitive cell. On its own mesh of k-points, that structure's gap is zero in r²SCAN.", "No lower state came from starting with parallel or opposed spins."]}, "run_times": {"relaxation_and_ground_state": ["The learned potential PET-MAD, first guess at the structure, which DFT may not use (16 atoms): 11 s on 4 vCPUs (AMD EPYC).", "Our DFT code, r²SCAN single point, 2 runs (16 atoms): 35 s (96 k-points, light settings) and 63 s (24 k-points, spin-polarised) on 4 vCPUs (Intel Xeon).", "Our DFT code, r²SCAN single point, 8 runs: from 15 s (16 atoms, 96 k-points, spin-polarised, light settings) to 54 s (32 atoms, 48 k-points, spin-polarised, light settings) on 16 vCPUs, summing to 3.8 min.", "Our DFT code, r²SCAN relaxation (16 atoms, 120 k-points, 6 steps): 31 s on 16 vCPUs (Intel Xeon).", "Our DFT code, r²SCAN single point with band energies (16 atoms, 180 k-points, bands at 130 k-points): 37 s on 16 vCPUs (Intel Xeon).", "Our DFT code, r²SCAN single point with density of states (16 atoms, 54 k-points, 432-point k-mesh for the density of states): 15 s on 16 vCPUs (AMD EPYC).", "Our DFT code, r²SCAN+SOC single point with density of states (16 atoms, 54 k-points, 432-point k-mesh for the density of states): 87 s on 16 vCPUs (Intel Xeon).", "Together these used 1.9 vCPU-hours."]}}